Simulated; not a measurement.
{"formula": "Pb2MnUO6", "space_group": "C2/m", "property": "refractive index and optical absorption", "method": {"name": "r²SCAN+U by independent particles, moved to HSE06's gap, without excitons, local fields, phonons or spin–orbit coupling", "program": "dft", "known_error": "We have no test on magnets, and in our tests on 54 other crystals with direct gaps over 1.2 eV, it missed the refractive index measured below the gap by 3% on average."}, "notes": ["Spin–orbit coupling, which is left out, narrows the band gap by an estimated 0.09 eV, and may move the onsets by as much.", "The onsets share the error of HSE06's gap. In our tests on 44 magnetic insulators of 3d metals, HSE06 missed the measured gap, mostly an edge of absorption, by 0.7 eV on average, and was usually too wide.", "Coordinates of k are in the reciprocal axes of the conventional cell.", "The remaining notes are on the crystal's structure and ground state.", "In our tests on oxides of divalent Mn or Ni, the gap in r²SCAN with a U was mostly too narrow, by up to 1.8 eV.", "r²SCAN+U can choose the wrong magnetic order, or give one to a crystal that really has none."], "caution": "Some of these results are doubtful; see the notes after them.", "structure": {"cell": {"a": 10.103, "b": 5.893, "c": 6.086, "beta": 125.89}, "sites": [["Pb", "4i", 0.254, 0, 0.795], ["Mn", "2a", 0, 0, 0], ["U", "2d", 0, 0.5, 0.5], ["O", "4i", 0.2643, 0, 0.344], ["O", "8j", 0.0576, 0.2505, 0.8049]], "relaxed_in": "r²SCAN+U (U = 1.7 eV on Mn and 1 eV on uranium)", "starting_structure": "a calculated one from the Alexandria database"}, "values": {"refractive_index_at_long_wavelengths": 2.35, "electronic_permittivity": 5.54, "refractive_index_at_589_nm": 2.48, "refractive_index_at_589_nm_by_polarisation": {"at 14° from c": 2.45, "along b": 2.47, "at 50° from a": 2.51}, "birefringence_at_long_wavelengths": 0.069, "birefringence_at_589_nm": 0.057, "abbe_number": null, "onset_of_direct_absorption_at_1_per_μm_eV": 2.89, "onset_above_band_gap_eV": 0.72, "onset_of_direct_absorption_at_10_per_μm_eV": 3.26, "direct_absorption_at_589_nm_per_μm": 0, "efficiency_of_an_ideal_solar_cell_0.5_μm_thick_by_direct_absorption_percent": 7.9}, "ground_state": {"method": "r²SCAN+U", "program": "dft", "energy_above_hull_meV_per_atom": 49, "magnetic_order": "ferromagnetic"}, "notes_on_the_results": {"notes": ["Every transition is moved up by 1.16 eV, which makes the least direct gap 2.26 eV, as in HSE06. The band gap in HSE06 is 2.17 eV, and without phonons nothing is absorbed between the two.", "The transition across r²SCAN+U's least direct gap, at the zone-boundary point k = (0.5, 0.5, 0), is forbidden or nearly so: its Kane energy 2|p|²/m is under 0.01 eV. No transition at that point up to 3.0 eV higher has a mean Kane energy of 1 eV.", "Direct absorption that is under 1 per μm, but can still matter in a thick piece, begins at the least direct gap of 2.26 eV.", "Some polarisation reaches 1 per μm at 2.51 eV, but from 2.69 to 2.86 eV none does, and only at 3.19 eV do they all. The first polarisation lies at 8° from c and the last perpendicular to the bc plane, 84° apart. In between, the strongest absorption falls back to 0.65 per μm, at 2.80 eV.", "Up to 9 eV, the mean ε₂, smoothed by 0.1 eV, has peaks of 1.4 at 3.3 eV, 5.2 at 5.3 eV and 7.4 at 7.7 eV.", "The mean index rises by 0.1148 from 656 to 486 nm, for an Abbe number of 12.9, which doesn't count, since the crystal absorbs at or near those wavelengths.", "Sunlight (AM1.5G) offers 11.1 mA/cm² above the band gap of 2.17 eV, of which a film 500 nm thick on a mirror, with no reflection at its front, absorbs 4.6 by direct transitions. With only the radiative loss of a perfect absorber with that gap, a film's efficiency would be 7.9%. That is as uncertain as the absorption near the edge.", "The shift exceeds the gap that it corrects, so the strength of the absorption near the edge is uncertain. Where that absorption is strong, the index is uncertain too, even at long wavelengths. In a magnet one shift for all transitions is crude, and those within an ion's own shell, which colour many such crystals, are missing. If p, d or f levels of Pb and uranium form a band edge, spin–orbit coupling mixes them, which can brighten a weak or forbidden transition, though not one that parity forbids, and can shrink the spread between polarisations. r²SCAN+U misplaces the f levels of uranium, so the transitions from or to them are unreliable.", "A weaker band lies below the main absorption, and the onset at 1 per μm may be either's."]}, "run_times": {"this_property": ["HSE06 single point with band energies (10 atoms, 48 k-points, bands at 6 k-points, spin-polarised): 2.6 min on 16 vCPUs (Intel Xeon).", "r²SCAN+U single point with independent-particle optics, 2 runs (10 atoms, 300 k-points, spin-polarised): 30 s (1 k-point for the optics, 31 empty bands) and 4.8 min (49 empty bands, k·p interpolation between the k-points) on 16 vCPUs (Intel Xeon).", "Together these used 2.1 vCPU-hours."]}}